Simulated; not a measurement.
{"formula": "Tl2AgCu2F7", "space_group": "I4/mmm", "property": "relaxed structure and formation energy", "method": {"name": "r²SCAN+U (U = 3 eV on Cu)", "program": "our DFT code", "known_error": "On oxides, oxysalts and halides of mono- and divalent Cu in our tests, each left out of the fit of its elements' energies, it missed measured formation enthalpies by 0.02 eV per atom on average. Its competing phases and elements may have used any of our builds. Put on one zero, their energies agreed within 0.13 meV per atom in nine of ten, but about one magnetic run in fifty ended in another state."}, "notes": ["A learned potential took the relaxation's first steps, and DFT finished it. No distortion of lower symmetry was looked for, except any that an order of spins or orbitals brings, so the crystal may be unstable against one.", "The values with spin–orbit coupling rest on a further run, with no atom moved and the spins started along c. All the others leave it out. In our tests on six compounds, our DFT code and VASP differed by 0.01 eV per atom on average in the coupling's effect on the formation energy.", "The hull is built from a list of measured and predicted phases of these elements, in the same method. Most of those were relaxed by a learned potential and then loosely by DFT, which in a few left the potential's cell as it was.", "The energies of the metals with a U, and of O₂, F₂ and Cl₂, each have a shift that is fitted to measured formation enthalpies.", "A label such as F1 counts that element's sites, in the structure's order.", "The formation energy is relative to hcp Tl, fcc Ag, Cu's fitted energy and F₂'s fitted energy.", "Our list of phases has no other structure of this formula, so none was compared.", "Its gap is called direct or indirect in the zone of the magnetic cell, which is twice as large as the crystal's primitive cell and folds its bands.", "In our tests on five chlorides and bromides, the gap in r²SCAN with a U was up to 1.5 eV too narrow. We have tested no fluoride, whose gap may be several eV too narrow.", "r²SCAN+U can choose the wrong magnetic order, or give one to a crystal that really has none.", "Where Cu is beyond divalent, the gap and the moments can be false: r²SCAN with a U gave both to LaCuO₃, whose films are paramagnetic metals (Wang et al., arXiv:2504.07369, 2025)."], "caution": "Some of these results are doubtful; see the notes after them.", "values": {"formation_energy_eV_per_atom": -1.775, "energy_above_hull_meV_per_atom": 37, "band_gap_eV": 1.98, "gap_is_direct": true, "least_direct_gap_eV": 1.98, "density_g_per_cm3": 7.17, "volume_Å3_per_atom": 14.99, "magnetic_order": "antiferromagnetic", "kind_of_order_is_decided_in_this_method": true, "net_moment_μB_per_formula_unit": 0.0, "formation_energy_with_spin_orbit_eV_per_atom": -1.741, "band_gap_with_spin_orbit_eV": 1.97, "dimensions_of_bonding": 3, "is_polar": false, "nearest_neighbours_Å": {"Cu–F": 1.88, "Ag–F": 2.75, "Tl–F": 2.84}, "neighbours": {"Tl": "9 F (4 at 2.84, 4 at 2.93 and 1 at 2.98 Å)", "Ag": "12 F (8 at 2.75 and 4 at 2.93 Å) [AgF₁₂ cuboctahedron]", "Cu": "6 F (2 at 1.88 and 4 at 2.07 Å) [CuF₆ octahedron, uneven bonds]", "F1": "2 Cu at 1.88 Å (180° apart) and 4 Ag at 2.93 Å", "F2": "1 Cu at 1.88 Å and 5 Tl (4 at 2.93 and 1 at 2.98 Å)", "F3": "2 Cu at 2.07 Å (176° apart), 2 Ag at 2.75 Å and 2 Tl at 2.84 Å"}, "shortest_distances_of_other_pairs_Å": {"Tl–Cu": 3.47, "Ag–Cu": 3.48, "Tl–Ag": 3.75, "Cu–Cu": 3.76}, "lowest_mixture_of_other_formulas": [{"formula": "TlCuF3", "space_group": "I4/mcm", "share_of_atoms": 0.804, "formation_energy_eV_per_atom": -1.937, "structure_is_from": "our own calculations"}, {"formula": "Ag5F4", "space_group": "C2/m", "share_of_atoms": 0.107, "formation_energy_eV_per_atom": -1.074, "structure_is_from": "our own calculations"}, {"formula": "TlAg2F5", "space_group": "Pnma", "share_of_atoms": 0.048, "formation_energy_eV_per_atom": -1.63, "structure_is_from": "Alexandria"}, {"formula": "Ag2CuF4", "space_group": "P2_1/c", "share_of_atoms": 0.042, "formation_energy_eV_per_atom": -1.491, "structure_is_from": "our own calculations"}], "energy_above_that_mixture_meV_per_atom": 37}, "structure": {"cell": {"a": 4.143, "c": 20.964}, "sites": [["Tl", "4e", 0, 0, 0.1787], ["Ag", "2a", 0, 0, 0], ["Cu", "4e", 0, 0, 0.4102], ["F", "2b", 0, 0, 0.5], ["F", "4e", 0, 0, 0.3206], ["F", "8g", 0, 0.5, 0.0862]], "relaxed_in": "r²SCAN+U (U = 3 eV on Cu)", "before_relaxation": {"source": "a calculated one from the Alexandria database", "space_group": "I4/mmm", "cell": {"a": 4.116, "c": 21.886}, "sites": [["Tl", "4e", 0, 0, 0.1826], ["Ag", "2a", 0, 0, 0], ["Cu", "4e", 0, 0, 0.4097], ["F", "2b", 0, 0, 0.5], ["F", "4e", 0, 0, 0.3184], ["F", "8g", 0, 0.5, 0.088]]}}, "notes_on_the_results": {"notes": ["Through its 9 F, Tl shares faces with 4 Tl, 1 Ag and 4 Cu, edges with 4 Tl, and corners with 4 Tl, 4 Ag and 1 Cu. Through its 12 F, Ag shares faces with 2 Tl, 4 Ag and 8 Cu, and corners with 8 Tl and 4 Ag. Through its 6 F, Cu shares faces with 4 Tl and 4 Ag, and corners with 1 Tl and 5 Cu (Cu–F–Cu 176 to 180°).", "Occupations of the d shells' natural orbitals, out of 1 for each spin, with U = 3 eV on Cu: Cu, majority 1.00 × 3, 0.99 × 2 and minority 1.00 × 3, 0.99, 0.20.", "The electrons with a U may settle in several states, and this is the lowest that a search found in this cell."]}, "run_times": {"relaxation_and_ground_state": ["The learned potential PET-MAD, first guess at the structure, which DFT may not use (12 atoms): 16 s on 4 vCPUs (AMD EPYC).", "Our DFT code, r²SCAN+U single point, 12 runs: from 8 s (12 atoms, 64 k-points, light settings) to 39 s (24 atoms, 32 k-points, spin-polarised, light settings) on 4 vCPUs, summing to 4.2 min.", "Our DFT code, r²SCAN+U single point, 2 runs (24 atoms, 36 k-points, spin-polarised, light settings): 22 s each on 16 vCPUs (Intel Xeon).", "Our DFT code, r²SCAN+U search for the lowest filling of the orbitals, 2 runs (spin-polarised, light settings): 27 s (12 atoms, 25 k-points) and 29 s (24 atoms, 15 k-points) on 4 vCPUs.", "Our DFT code, r²SCAN+U relaxation, 3 runs (spin-polarised): from 15 s (12 atoms, 243 k-points, 2 steps) to 69 s (24 atoms, 100 k-points, 5 steps) on 16 vCPUs (Intel Xeon), summing to 1.9 min.", "Our DFT code, r²SCAN+U single point with band energies, 3 runs (24 atoms, spin-polarised): from 14 s (24 k-points, bands at 10 k-points) to 59 s (100 k-points, bands at 49 k-points) on 16 vCPUs (Intel Xeon), summing to 1.9 min.", "Our DFT code, r²SCAN+U+SOC single point with band energies (24 atoms, 24 k-points, bands at 10 k-points): 48 s on 16 vCPUs (Intel Xeon).", "Together these used 1.8 vCPU-hours."]}}